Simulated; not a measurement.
{"formula": "RuIrF6", "space_group": "P312", "property": "orbital make-up of the electronic states", "method": {"name": "r²SCAN, with Löwdin's projections of the states", "program": "our DFT code", "known_error": "In our tests on 61 crystals, our DFT code and VASP agreed within 0.05 eV on a centre and 1 point on a share nine times in ten, but another choice of orbitals often changes a share by 10 to 60% of itself, and typically moves a centre by 0.1 eV, or by 0.3 for an early metal's d and 0.7 for a metal's p."}, "notes": ["Our DFT code projects the states on free atoms' orbitals, made orthogonal by Löwdin's method, and our own script averages over energy, so counts and shares are approximate.", "A shell's centre is the mean energy of the middle 80% of its filled states, over all its element's atoms, and its marks are the means around their 10% and 90% points. Its count includes its share of the bonds, so a formally empty shell has one too.", "What a shell has below the lowest energy that is counted, as in the 2s bands of N, O and F, is left out, so its count can be short.", "Energies are from the valence-band top, and states are counted down to −12 eV. A shell may have gaps between its marks, so its centre is a mean and needn't be a level. Weight in a distant band can pull a mark far out, and the centre too.", "The shares of the highest filled and the lowest empty state are means over any states that are degenerate with them. Those within 0.3 eV can differ, since a flatter band nearby can outweigh that state.", "The rest of the states lies in shells that aren't named, such as most elements' outer s, or in no orbital, as between the atoms. Most metals' empty p shells aren't projected on, so their neighbours' counts and shares take in part of that weight.", "These states are calculated without spin–orbit coupling, which would split Ir 5d.", "The remaining notes are on the crystal's structure and ground state.", "With spin–orbit coupling a gap in r²SCAN is usually too narrow, so it needn't be nearer the real one than the gap without.", "The magnetic orders were compared without spin–orbit coupling, which is strong on Ru, and can change which is lowest.", "r²SCAN can choose the wrong magnetic order, or give one to a crystal that really has none."], "caution": "The crystal's structure or ground state is in some doubt; see the notes after the results.", "structure": {"cell": {"a": 4.882, "c": 4.582}, "sites": [["Ru", "1a", 0, 0, 0], ["Ir", "1d", "1/3", "2/3", 0.5], ["F", "6l", 0.3395, 0.0098, 0.2532]], "relaxed_in": "r²SCAN", "starting_structure": "a calculated one from the Alexandria database"}, "values": {"filled_shells": {"Ru 4d": {"electrons_per_atom": 6.1, "centre_eV": -2.26, "lower_mark_eV": -7.6, "upper_mark_eV": -0.2}, "Ir 5d": {"electrons_per_atom": 6.9, "centre_eV": -2.37, "lower_mark_eV": -7.7, "upper_mark_eV": -0.5}, "F 2p": {"electrons_per_atom": 5.5, "centre_eV": -5.91, "lower_mark_eV": -7.9, "upper_mark_eV": -3.8}}, "shares_within_0.3_eV_of_the_valence_band_top_percent": {"Ru 4d": 62, "F 2p": 20, "Ir 5d": 17, "the rest": 1}, "shares_within_0.3_eV_of_the_conduction_band_bottom_percent": {"Ru 4d": 77, "F 2p": 16, "Ir 5d": 5, "the rest": 1}, "shares_of_the_highest_filled_state_percent": {"Ru 4d": 52, "F 2p": 24, "Ir 5d": 23, "the rest": 1}, "shares_of_the_lowest_empty_state_percent": {"Ru 4d": 77, "F 2p": 16, "Ir 5d": 6, "the rest": 1}}, "ground_state": {"method": "r²SCAN", "program": "our DFT code", "energy_above_hull_meV_per_atom": 34, "magnetic_order": "antiferromagnetic"}, "notes_on_the_results": {"notes": ["The remaining notes are on the crystal's structure and ground state.", "Without a U, the gap in r²SCAN of a compound with moments on an open d shell can be several times too narrow."]}, "run_times": {"this_property": ["Our DFT code, r²SCAN single point with density of states (16 atoms, 196 k-points, 1,014-point k-mesh for the density of states, spin-polarised): 42 s on 16 vCPUs (Intel Xeon)."]}}